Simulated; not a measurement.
{"formula": "BaMg9Au3", "space_group": "C2/m", "property": "electric field gradients and quadrupole couplings", "method": {"name": "r²SCAN", "program": "dft", "known_error": "These runs use's own PAW data, which differ from the ground state's."}, "notes": ["The gradients are for atoms at rest. Vzz is the tensor's principal value of largest size. A coupling is the size of eQVzz/h, for the isotope's tabulated quadrupole moment Q (Stone, IAEA, INDC(NDS)-0833, 2021). A site's number counts its element's sites in the structure's order.", "Spin–orbit coupling is left out, which can move the gradients at and beside Au. In our tests it moved some heavy elements' by next to nothing, and Bi's in Bi₂Se₃ by over half."], "caution": "Some of these results are doubtful; see the notes after them.", "values": {"sites": {"Ba": {"Vzz_1e21_V_per_m2": 3.33, "asymmetry": 0.35, "isotope": "137Ba", "quadrupole_coupling_size_MHz": 19.0, "highest_NQR_line_MHz": 9.69}, "Mg1": {"Vzz_1e21_V_per_m2": -0.82, "asymmetry": 0.11, "isotope": "25Mg", "quadrupole_coupling_size_MHz": 3.93, "highest_NQR_line_MHz": 1.18}, "Mg2": {"Vzz_1e21_V_per_m2": -1.33, "asymmetry": 0.72, "isotope": "25Mg", "quadrupole_coupling_size_MHz": 6.39, "highest_NQR_line_MHz": 1.77}, "Mg3": {"Vzz_1e21_V_per_m2": -0.66, "asymmetry": 0.74, "isotope": "25Mg", "quadrupole_coupling_size_MHz": 3.19, "highest_NQR_line_MHz": 0.881}, "Au1": {"Vzz_1e21_V_per_m2": -8.12, "asymmetry": 0.49, "Vzz_axis": "at 68° to its shortest bond (to Mg)", "isotope": "197Au", "quadrupole_coupling_size_MHz": 107, "highest_NQR_line_MHz": 55.8}, "Au2": {"Vzz_1e21_V_per_m2": -11.9, "asymmetry": 0.71, "Vzz_axis": "towards a neighbouring Au", "isotope": "197Au", "quadrupole_coupling_size_MHz": 157, "highest_NQR_line_MHz": 85.0}}}, "structure": {"cell": {"a": 5.645, "b": 14.567, "c": 7.373, "beta": 109.02}, "sites": [["Ba", "2a", 0, 0, 0], ["Mg", "2c", 0, 0, 0.5], ["Mg", "8j", 0.0905, 0.386, 0.2216], ["Mg", "8j", 0.1504, 0.1812, 0.3379], ["Au", "2d", 0, 0.5, 0.5], ["Au", "4e", 0.25, 0.25, 0]], "relaxed_in": "r²SCAN", "starting_structure": "a calculated one from the Alexandria database"}, "ground_state": {"method": "r²SCAN", "program": "dft", "energy_above_hull_meV_per_atom": 86, "magnetic_order": "none"}, "notes_on_the_results": {"notes": ["At Au1, a coarser mesh of k-points changes the gradient by 6%.", "By Löwdin's projections in the DFT code, Au1's d orbitals hold 9.81 electrons, and dxy + dx²−y² − (dxz + dyz)/2 − dz² is 0.00, with z along the axis of Vzz; Au2's d orbitals hold 9.79 electrons, and dxy + dx²−y² − (dxz + dyz)/2 − dz² is +0.03, with z along the axis of Vzz. These counts move charge from anions to cations, so they compare only between sites with like neighbours, and to about 0.03 electron. A positive imbalance makes Vzz more positive, but uneven p orbitals, which aren't counted, often outweigh it.", "The gradient at Au1 and Au2 is less sure than the known error says. Those of linear gold(I) were 11 to 38% too small, and those of square-planar gold(III) up to 1.9 mm/s off, most of all where the measured one is near zero.", "At Ba, Mg1, Mg2 and Mg3, a coarser mesh of k-points may change the gradient by up to a quarter, or by 0.04 × 10²¹ V/m² where it is small."]}, "run_times": {"this_property": ["r²SCAN single point with electric field gradients (13 atoms, 756 k-points): 68 s on 16 vCPUs (Intel Xeon).", "r²SCAN single point with electric field gradients on a coarser k-mesh as a check (13 atoms, 375 k-points): 55 s on 4 vCPUs (Intel Xeon).", "r²SCAN single point (13 atoms, 375 k-points): 40 s on 16 vCPUs (AMD EPYC).", "Together these used 32 vCPU-minutes."]}}